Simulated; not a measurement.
{"formula": "HfTi2InN", "space_group": "P4/mmm", "property": "orbital make-up of the electronic states", "method": {"name": "r²SCAN, with Löwdin's projections of the states", "program": "our DFT code", "known_error": "In our tests on 61 crystals, our DFT code and VASP agreed within 0.05 eV on a centre and 1 point on a share nine times in ten, but another choice of orbitals often changes a share by 10 to 60% of itself, and typically moves a centre by 0.1 eV, or by 0.3 for an early metal's d and 0.7 for a metal's p."}, "notes": ["Our DFT code projects the states on free atoms' orbitals, made orthogonal by Löwdin's method, and our own script averages over energy, so counts and shares are approximate.", "A shell's centre is the mean energy of the middle 80% of its filled states, over all its element's atoms, and its marks are the means around their 10% and 90% points. Its count includes its share of the bonds, so a formally empty shell has one too.", "What a shell has below the lowest energy that is counted, as in the 2s bands of N, O and F, is left out, so its count can be short.", "Energies are from the Fermi level, and states are counted down to −12 eV, or −17 for In 5s. A shell may have gaps between its marks, so its centre is a mean and needn't be a level. Weight in a distant band can pull a mark far out, and the centre too.", "Densities of states are of both spins, and are converged to about 5%, except beside narrow peaks and in dips. Those at the Fermi level are averaged over about 0.1 eV, so beside a steep edge they take in its tail.", "The rest of the states lies in shells that aren't named, such as most elements' outer s, or in no orbital, as between the atoms. Most metals' empty p shells aren't projected on, so their neighbours' counts and shares take in part of that weight.", "These states are calculated without spin–orbit coupling, which would split Hf 5d and In 5p."], "caution": "The crystal's structure or ground state is in some doubt; see the notes after the results.", "values": {"filled_shells": {"Hf 5d": {"electrons_per_atom": 3.0, "centre_eV": -2.65, "lower_mark_eV": -6.3, "upper_mark_eV": -0.4}, "Ti 3d": {"electrons_per_atom": 2.8, "centre_eV": -2.0, "lower_mark_eV": -5.8, "upper_mark_eV": -0.3}, "In 5s": {"electrons_per_atom": 1.1, "centre_eV": -6.91, "lower_mark_eV": -8.1, "upper_mark_eV": -4.8}, "In 5p": {"electrons_per_atom": 2.6, "centre_eV": -2.83, "lower_mark_eV": -5.3, "upper_mark_eV": -1.9}, "N 2p": {"electrons_per_atom": 4.1, "centre_eV": -5.49, "lower_mark_eV": -6.9, "upper_mark_eV": -4.2}}, "states_at_the_fermi_level_per_eV_per_atom": 0.49, "mean_states_per_eV_per_atom_in_ranges_from_the_fermi_level": {"−1.5 to 0 eV": 0.52, "−0.3 to 0 eV": 0.46, "0 to 0.3 eV": 0.8, "0 to 1.5 eV": 0.86}, "shares_at_the_fermi_level_percent": {"Ti 3d": 68, "Hf 5d": 20, "In 5p": 3, "N 2p": 3, "the rest": 6}, "states_at_the_fermi_level_per_eV_per_atom_of_its_element": {"Hf 5d": 0.49, "Ti 3d": 0.83, "In 5s": 0.004, "In 5p": 0.083, "N 2p": 0.063}}, "structure": {"cell": {"a": 4.171, "c": 4.517}, "sites": [["Hf", "1a", 0, 0, 0], ["Ti", "2e", 0, 0.5, 0.5], ["In", "1c", 0.5, 0.5, 0], ["N", "1b", 0, 0, 0.5]], "relaxed_in": "r²SCAN", "starting_structure": "a calculated one from the Alexandria database"}, "ground_state": {"method": "r²SCAN", "program": "our DFT code", "energy_above_hull_meV_per_atom": 51, "magnetic_order": "antiferromagnetic"}, "notes_on_the_results": {"notes": ["Within 1.5 eV of the Fermi level the density of states, per eV and atom and averaged over about 0.1 eV, is highest (1.13) at +0.85 eV. It stays above half of that from +0.03 to +1.43 eV. Within 1.5 eV of the Fermi level it is lowest (0.24) at the lower end of that range.", "The remaining notes are on the crystal's structure and ground state.", "DFT often gives a metal weak moments that the real one lacks, so this one's may not be real."]}, "run_times": {"this_property": ["Our DFT code, r²SCAN single point with density of states (10 atoms, 288 k-points, 1,815-point k-mesh for the density of states, spin-polarised): 66 s on 16 vCPUs (AMD EPYC)."]}}